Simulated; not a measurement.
{"formula": "TaC", "space_group": "Fm-3m", "property": "a calculation that gave no result", "of": {"calculation": "a search for hops in a learned potential", "settings": {"ion": "C", "by": "interstitial"}}, "method": {"name": "a search for hops in a learned potential, for the crystal as relaxed in r²SCAN", "program": "UPET 0.3.1, and the DFT code"}, "structure": {"cell": {"a": 4.462}, "sites": [["Ta", "4a", 0, 0, 0], ["C", "4b", 0.5, 0.5, 0.5]], "relaxed_in": "r²SCAN", "starting_structure": "a measured one from the Crystallography Open Database"}, "ground_state": {"method": "r²SCAN", "program": "dft", "energy_above_hull_meV_per_atom": 0, "magnetic_order": "none"}, "notes_on_the_results": {"notes": ["No barrier is given for interstitial C, since the search in the learned potential failed to reach the saddle of a hop that may decide the barrier, and a second search, in PET-OMat, gave no sound path either. So DFT had no sound path to calculate. The search ran in the learned potential PET-MAD, in a supercell of 54 atoms that repeats every 9.5 Å, with the crystal's lattice held. The interstitial and its saddles were then relaxed again in a cell of 324 atoms (16.4 Å), whose energies are given. The interstitial can rest in several forms. Form A is at (0.00, 0.14, 0.50), with 1 Ta at 1.94 Å and 1 C at 1.27 Å. Form B, which is 0.34 eV higher, is at (0.32, 0.32, 0.32), with 4 Ta at 2.06 to 2.18 Å and 1 C at 1.38 Å. Energies are counted from the interstitial's lowest form. The interstitial's lowest hops are one from form A to form A, of 0.64 Å along ⟨100⟩, with its saddle at 0.49 eV; one from form B to form B, of 0.94 Å along ⟨110⟩, at 0.62 eV (0.34 in the smaller cell); one from form A to form B, of 1.36 Å along ⟨111⟩, at 0.74 eV (0.53 in the smaller cell). Of 6 candidate hops, 4 were followed to a saddle, and 1 of those proved to be several hops in a row. As the potential relaxes them, without DFT, the hops that it followed to a saddle cross the crystal in all three directions at 0.74 eV, which is at best an upper limit. That figure doesn't count as a value. Halfway along, and roughly relaxed by the potential in the smaller cell, one hop whose saddle wasn't reached lies at 0.17 eV. The search broke down there, so that is no result. Every barrier, place, length and energy here, but the perfect crystal's, comes from structures that the learned potential relaxed and DFT didn't. Fixed settings of the search for hops, unless a run says otherwise: BFGS relaxes the defect's forms to 0.015 eV/Å or for 150 steps, whichever comes first. A band starts with 5 to 9 images between its ends, and has springs of 1 eV/Å² and the improved tangent. FIRE moves it to 0.3 eV/Å or for 25 steps, and then, with its top image climbing and looser limits for the others, to 0.04 eV/Å or for 80 steps. A band that passes a resting place is split there. A top image that hasn't settled is then moved on its own, by BFGS. A hop is given up if its ends relax to other places, if over 0.12 eV/Å is left on its top image, or if an atom jumps over 2.2 Å between images. In a larger cell BFGS relaxes each form and saddle to 0.01 eV/Å or for 110 steps, with a saddle kept from moving along its band. Any band still running 120 minutes into the search is stopped, and so is any relaxation at 180 minutes. Within one search, any second potential only recalculates the energies, with no atom moved, and its figures aren't given here."]}, "run_times": {"this_calculation": ["The learned potential PET-MAD, relaxations and nudged elastic bands for an interstitial's hops (55 atoms, at least 4 paths, minima and saddles relaxed again with 325 atoms): 11 min on 16 vCPUs (AMD EPYC).", "The learned potential PET-OMat, relaxations and nudged elastic bands for an interstitial's hops (55 atoms, at least 3 paths, minima and saddles relaxed again with 325 atoms): 9.7 min on 16 vCPUs (AMD EPYC).", "Together these used 5.6 vCPU-hours."]}}